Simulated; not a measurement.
{"material": "amorphous SiO₂/largely crystalline HfO₂ with an oxide layer of 50% In and 50% Nb", "family": "dipole layers between amorphous silica and largely crystalline hafnia", "design": {"dopant": "Nb", "codopant": "In", "share": 50}, "added_cations_1e14_per_cm2": {"In": 3.63, "Nb": 3.63}, "method": "Learned potentials made this structure. NEP89 quenched the two films, and PET-MAD relaxed them, and then, with every mass set to 25 u, melted the middle of the stack at 5000 K, held it at 3200 K for 4.5 ps, cooled it to 1400 K in 9 ps and then to 100 K, and relaxed it. r²SCAN at 500 eV (PAW, Γ point, dipole correction) then relaxed it for up to 12 steps, towards 0.12 eV/Å. Atoms tagged 0 stayed where the potentials put them, and those tagged 2 moved as one body. The undoped stacks' and crystalline oxides' values were calculated beforehand in the DFT code, with the same PAW files. A threshold shift is the vacuum step of a blank, which is the same stack with a layer of HfO₂, less this stack's.", "check_against_measurements": "This method missed its check: for six elements, differences between mean shifts were 0.32 V off, where 0.25 was allowed and predicting no change gives 0.44. That supports a large change's direction, and not its size. The other quantities are unchecked. No measured shift was compared for In. No measured shift was compared for Nb.", "limits": "There is no silicon channel, gate metal or fixed charge, and the layer was put at the interface by hand. The potentials have no explicit long-range electrostatics. PET-MAD's energies favour large dipoles more than r²SCAN's do, so it probably exaggerates differences between layers. The slab's free faces can set its gap. The melt's height is fixed by an assumed volume for each oxide, which the added thickness mostly repeats.", "note": "This is one small glass. Its step scatters from glass to glass by 0.6 to 1.2 V, depending on the layer, so only the mean of many is a prediction. A state's shares are as the DFT code divides it among the atoms, and another division would give other shares.", "zero_of_the_shifts": "The blank only adds HfO₂ to HfO₂, which should shift nothing, yet its vacuum step lies 0.26 ± 0.05 V from that of the stack with no layer, for an unknown cause. So the zero of these shifts is unsure by about that much, and those from the blank were mostly more negative than the measured ones. This layer's mean shift is negative from the blank and positive from the stack with no layer, so the calculation doesn't show which way it moves a threshold.", "threshold_shift_of_all_cells_V": {"mean": -0.036, "standard_error": 0.068, "cells": 126, "mean_from_the_stack_with_no_layer": 0.229}, "r2SCAN": {"vacuum_step_hafnia_less_silica_eV": -1.498, "slab_gap_eV": 3.756, "highest_filled_state_shares": {"O": 0.96, "Si": 0.0, "Hf": 0.03, "In": 0.01, "Nb": 0.01}, "lowest_empty_state_shares": {"O": 0.4, "Si": 0.01, "Hf": 0.04, "In": 0.1, "Nb": 0.45}, "threshold_shift_V": 0.268, "largest_force_left_eV_per_angstrom": 0.112, "dopants": {"In": {"effective_coordination_number": 4.75, "oxygen_bond_angstrom": 2.105, "share_of_its_oxygens_on_Si": 0.16, "share_of_its_oxygens_on_Hf": 0.74}, "Nb": {"effective_coordination_number": 4.42, "oxygen_bond_angstrom": 1.89, "share_of_its_oxygens_on_Si": 0.06, "share_of_its_oxygens_on_Hf": 0.72}}, "Si_O_Si_bridges": 46, "oxygens_on_one_Si": 4, "O_O_bonds": 0}, "structure_from_the_learned_potentials": {"cell_angstrom": [10.5, 10.5, 29.0], "elements": "O Si O O Si Si O O O O O Si O Si O Si O O Si O O O O Si Si O Si O Si O Si O O O Si Si O O Si O O O Si O Si O Si Si Si O O O Si Si O O O Si O O O O O O O Si O O O O O O O O O Hf Hf O O O O O O O O Hf O O O O O O O Hf O O O O O O Hf Hf O O O O Hf O Hf Hf O O O Hf Hf O O O O Hf O O O Hf O Hf O O O Hf Hf Hf O Hf O Hf O Hf Hf Hf Hf O O Hf O O O O In In Nb In O Nb O O Nb O O O O In O O Nb O O O", "tags": "100000110010011000101101101111001010101110010001001100001110001000001010212211122222122112221212211112211111122111121221112122222222221111221111111111111111111111111111", "positions_angstrom": [[8.431, 9.394, 9.478], [5.124, 1.172, 6.074], [5.323, 3.706, 8.412], [8.865, 1.651, 5.777], [7.66, 2.62, 6.296], [10.136, 1.412, 6.747], [10.208, 9.92, 18.1], [3.79, 0.472, 10.229], [8.237, 4.099, 6.043], [4.528, 6.225, 8.418], [0.193, 8.172, 12.216], [8.641, 9.618, 7.904], [7.549, 8.554, 5.052], [3.754, 1.307, 11.624], [3.706, 2.862, 11.241], [0.167, 6.698, 8.438], [8.772, 8.165, 7.202], [3.753, 8.69, 8.879], [2.862, 9.987, 9.34], [9.89, 0.076, 7.625], [9.25, 4.054, 10.082], [5.191, 1.09, 12.375], [0.75, 8.021, 7.642], [9.728, 7.142, 11.421], [1.049, 9.615, 12.038], [2.434, 0.303, 7.937], [7.331, 8.613, 10.388], [8.181, 7.646, 11.372], [2.463, 3.79, 10.796], [3.2, 4.715, 9.751], [5.025, 7.752, 8.462], [9.002, 6.321, 5.233], [6.298, 1.719, 10.094], [10.246, 2.674, 7.775], [9.444, 1.441, 11.727], [6.013, 2.256, 8.608], [10.41, 0.275, 12.258], [3.163, 4.462, 7.014], [10.207, 2.875, 9.42], [9.762, 5.674, 12.114], [6.494, 9.721, 11.187], [3.552, 1.296, 5.693], [1.809, 5.321, 6.712], [2.417, 1.036, 12.448], [9.44, 5.14, 6.262], [1.423, 5.681, 8.265], [2.34, 0.419, 6.328], [9.046, 4.259, 11.72], [8.935, 7.883, 5.593], [7.305, 10.165, 7.179], [1.705, 9.576, 10.503], [9.797, 2.924, 12.356], [4.047, 4.688, 8.406], [1.264, 8.144, 6.092], [5.156, 1.198, 7.712], [0.493, 4.634, 5.992], [6.26, 7.806, 9.508], [6.489, 0.812, 11.432], [9.635, 1.516, 10.112], [9.471, 5.82, 7.739], [0.996, 1.225, 5.922], [10.416, 8.448, 5.189], [7.53, 4.308, 12.283], [2.024, 6.709, 5.846], [6.22, 2.295, 5.584], [6.49, 9.203, 6.131], [7.465, 2.416, 7.9], [5.609, 8.139, 6.986], [10.303, 7.067, 9.926], [2.268, 9.375, 5.805], [1.209, 3.094, 10.038], [5.518, 10.246, 5.396], [4.408, 4.924, 23.898], [5.605, 3.38, 18.175], [6.893, 10.172, 22.13], [8.368, 3.173, 23.517], [9.9, 6.758, 19.753], [9.949, 9.508, 15.047], [0.117, 4.85, 20.256], [1.643, 3.17, 22.132], [4.41, 8.422, 23.895], [6.89, 3.174, 22.135], [9.615, 3.181, 21.93], [4.411, 1.423, 23.895], [0.34, 3.526, 17.825], [5.778, 4.924, 22.425], [4.368, 10.175, 21.938], [2.584, 0.069, 18.886], [3.233, 5.245, 16.666], [1.643, 6.67, 22.134], [1.968, 1.418, 23.945], [9.663, 1.425, 23.884], [5.282, 1.425, 20.071], [0.529, 4.92, 22.417], [2.663, 3.228, 14.87], [7.222, 8.424, 23.946], [1.967, 4.917, 23.947], [0.256, 1.365, 20.26], [1.834, 8.697, 16.519], [8.213, 1.539, 20.065], [9.742, 2.986, 19.817], [0.532, 8.419, 22.414], [4.364, 6.675, 21.939], [0.967, 6.714, 18.403], [3.042, 5.111, 19.712], [7.8, 8.002, 16.778], [4.222, 2.671, 16.534], [5.564, 3.36, 15.346], [6.962, 1.8, 18.408], [0.533, 1.419, 22.414], [7.223, 1.422, 23.945], [3.552, 0.812, 15.558], [4.461, 5.499, 14.084], [9.225, 10.183, 19.82], [4.831, 6.361, 16.086], [1.968, 8.421, 23.945], [8.201, 1.533, 16.567], [6.892, 6.672, 22.135], [1.645, 10.17, 22.129], [1.877, 4.867, 18.112], [7.577, 10.27, 18.419], [5.561, 8.386, 20.335], [9.661, 4.925, 23.891], [4.394, 3.375, 19.737], [9.663, 8.421, 23.886], [8.369, 6.671, 23.518], [4.363, 3.178, 21.94], [9.615, 6.674, 21.93], [7.221, 4.922, 23.948], [3.113, 3.169, 23.524], [8.369, 10.171, 23.515], [5.78, 1.422, 22.423], [9.618, 10.173, 21.93], [3.115, 10.169, 23.521], [0.368, 8.538, 20.272], [0.867, 8.205, 14.922], [0.209, 1.968, 15.402], [4.378, 6.654, 19.85], [3.115, 6.669, 23.524], [5.781, 8.423, 22.423], [4.209, 10.025, 19.744], [5.535, 4.956, 20.362], [5.363, 1.16, 17.204], [1.502, 8.942, 18.455], [3.085, 8.185, 19.644], [8.764, 5.958, 18.234], [9.943, 6.786, 15.579], [7.896, 1.184, 12.129], [1.826, 1.125, 14.411], [6.787, 8.265, 18.599], [8.464, 6.261, 16.43], [6.761, 4.329, 14.122], [6.524, 10.054, 15.423], [9.527, 2.886, 16.488], [1.781, 9.456, 13.526], [8.431, 8.209, 19.847], [2.723, 4.876, 13.935], [1.732, 6.287, 14.451], [5.368, 6.666, 18.042], [8.444, 3.234, 18.268], [3.026, 3.046, 18.232], [8.565, 9.96, 16.404], [2.077, 4.599, 12.155], [8.708, 4.273, 15.543], [4.903, 9.983, 16.138], [5.007, 9.359, 17.972], [4.432, 8.18, 15.581], [6.745, 5.978, 15.454]]}, "structure_after_r2SCAN": {"cell_angstrom": [10.5, 10.5, 29.0], "elements": "O Si O O Si Si O O O O O Si O Si O Si O O Si O O O O Si Si O Si O Si O Si O O O Si Si O O Si O O O Si O Si O Si Si Si O O O Si Si O O O Si O O O O O O O Si O O O O O O O O O Hf Hf O O O O O O O O Hf O O O O O O O Hf O O O O O O Hf Hf O O O O Hf O Hf Hf O O O Hf Hf O O O O Hf O O O Hf O Hf O O O Hf Hf Hf O Hf O Hf O Hf Hf Hf Hf O O Hf O O O O In In Nb In O Nb O O Nb O O O O In O O Nb O O O", "tags": "100000110010011000101101101111001010101110010001001100001110001000001010212211122222122112221212211112211111122111121221112122222222221111221111111111111111111111111111", "positions_angstrom": [[8.43, 9.383, 9.481], [5.124, 1.172, 6.074], [5.323, 3.706, 8.412], [8.865, 1.651, 5.777], [7.66, 2.62, 6.296], [10.136, 1.412, 6.747], [10.306, 9.751, 17.681], [3.815, 0.348, 10.254], [8.237, 4.099, 6.043], [4.528, 6.225, 8.418], [0.166, 8.122, 12.166], [8.641, 9.618, 7.904], [7.549, 8.554, 5.052], [3.801, 1.301, 11.563], [3.876, 2.794, 10.974], [0.167, 6.698, 8.438], [8.772, 8.165, 7.202], [3.753, 8.69, 8.879], [2.86, 9.971, 9.306], [9.89, 0.076, 7.625], [9.446, 4.085, 10.011], [5.214, 1.084, 12.357], [0.75, 8.021, 7.642], [9.68, 7.086, 11.395], [1.004, 9.543, 11.862], [2.434, 0.303, 7.937], [7.324, 8.602, 10.384], [8.149, 7.61, 11.365], [2.535, 3.645, 10.701], [3.163, 4.725, 9.73], [5.025, 7.752, 8.462], [9.002, 6.321, 5.233], [6.336, 1.668, 10.071], [10.246, 2.674, 7.775], [9.448, 1.419, 11.684], [6.013, 2.256, 8.608], [10.432, 0.238, 12.153], [3.163, 4.462, 7.014], [10.287, 2.824, 9.396], [9.745, 5.638, 12.098], [6.505, 9.696, 11.211], [3.552, 1.296, 5.693], [1.809, 5.321, 6.712], [2.432, 1.252, 12.347], [9.44, 5.14, 6.262], [1.423, 5.681, 8.265], [2.34, 0.419, 6.328], [9.097, 4.221, 11.614], [8.935, 7.883, 5.593], [7.305, 10.165, 7.179], [1.625, 9.554, 10.35], [9.812, 2.898, 12.295], [4.047, 4.688, 8.406], [1.264, 8.144, 6.092], [5.156, 1.198, 7.712], [0.493, 4.634, 5.992], [6.256, 7.804, 9.504], [6.511, 0.788, 11.426], [9.594, 1.517, 10.072], [9.471, 5.82, 7.739], [0.996, 1.225, 5.922], [10.416, 8.448, 5.189], [7.527, 4.223, 11.962], [2.024, 6.709, 5.846], [6.22, 2.295, 5.584], [6.49, 9.203, 6.131], [7.465, 2.416, 7.9], [5.609, 8.139, 6.986], [10.273, 7.065, 9.912], [2.268, 9.375, 5.805], [1.324, 2.893, 9.93], [5.518, 10.246, 5.396], [4.478, 4.713, 23.447], [5.631, 3.168, 17.756], [6.962, 9.962, 21.679], [8.437, 2.962, 23.066], [9.976, 6.559, 19.294], [10.14, 9.504, 14.741], [0.202, 4.653, 19.801], [1.712, 2.959, 21.68], [4.48, 8.211, 23.443], [6.959, 2.963, 21.684], [9.684, 2.971, 21.479], [4.48, 1.212, 23.444], [0.357, 3.352, 17.428], [5.847, 4.713, 21.974], [4.437, 9.964, 21.486], [2.702, -0.1, 18.437], [3.221, 5.16, 16.227], [1.712, 6.459, 21.682], [2.038, 1.207, 23.494], [9.732, 1.214, 23.432], [5.381, 1.232, 19.66], [0.599, 4.709, 21.965], [2.61, 3.034, 14.798], [7.292, 8.213, 23.495], [2.037, 4.707, 23.495], [0.347, 1.169, 19.813], [1.976, 8.509, 16.137], [8.309, 1.323, 19.643], [9.824, 2.781, 19.379], [0.602, 8.208, 21.963], [4.434, 6.464, 21.488], [1.036, 6.533, 17.961], [3.106, 4.945, 19.272], [7.809, 7.877, 16.281], [4.261, 2.42, 16.178], [5.57, 3.053, 14.935], [7.012, 1.598, 18.033], [0.602, 1.208, 21.962], [7.293, 1.211, 23.494], [3.592, 0.603, 15.212], [4.487, 5.264, 13.764], [9.3, 9.976, 19.378], [4.866, 6.249, 15.687], [2.038, 8.21, 23.494], [8.168, 1.399, 16.188], [6.961, 6.462, 21.684], [1.715, 9.96, 21.677], [1.911, 4.673, 17.698], [7.65, 10.073, 18.0], [5.655, 8.177, 19.888], [9.73, 4.714, 23.44], [4.438, 3.199, 19.318], [9.732, 8.211, 23.435], [8.438, 6.46, 23.067], [4.432, 2.967, 21.489], [9.685, 6.463, 21.478], [7.29, 4.712, 23.497], [3.183, 2.958, 23.073], [8.438, 9.96, 23.064], [5.849, 1.211, 21.972], [9.688, 9.963, 21.478], [3.184, 9.958, 23.07], [0.442, 8.332, 19.83], [0.96, 8.089, 14.55], [0.118, 1.856, 15.045], [4.446, 6.464, 19.412], [3.184, 6.458, 23.073], [5.85, 8.212, 21.972], [4.324, 9.833, 19.269], [5.601, 4.759, 19.916], [5.405, 0.905, 16.87], [1.59, 8.781, 18.046], [3.17, 8.01, 19.217], [8.844, 5.829, 17.733], [9.942, 6.752, 15.073], [7.916, 1.15, 12.137], [1.768, 0.953, 14.239], [6.875, 8.057, 18.143], [8.502, 6.143, 15.937], [6.64, 4.168, 13.735], [6.591, 9.952, 14.94], [9.468, 2.78, 16.123], [1.927, 9.404, 13.21], [8.511, 8.001, 19.393], [2.729, 4.681, 13.846], [1.778, 6.182, 14.151], [5.448, 6.45, 17.614], [8.442, 3.101, 17.907], [3.052, 2.877, 17.84], [8.583, 9.841, 15.944], [2.081, 4.316, 12.1], [8.725, 4.178, 15.136], [4.986, 9.812, 15.695], [5.09, 9.097, 17.508], [4.523, 8.032, 15.091], [6.75, 5.823, 15.034]]}, "run_times": ["melt and quench of 2 cells with the learned potential PET-MAD, 64 runs (168 atoms): 4,223 to 6,777 s each on 4 vCPUs (AMD EPYC).", "r²SCAN relaxation, 127 runs (168 atoms): 143 to 1,041 s each on 16 vCPUs (AMD EPYC, Intel Xeon).", "HSE06 single point, 4 runs (168 atoms): 606 to 761 s each on 16 vCPUs (AMD EPYC, Intel Xeon)."]}